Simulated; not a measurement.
{"material": "amorphous Al₆₄Na₂₆Si₁₀ oxide", "family": "silicate glasses and oxynitrides", "design": {"base": "Al", "second": "Na", "second_percent": 26, "third": "Si", "third_percent": 10, "fourth": null, "fourth_percent": 0, "nitrogen": 0}, "nominal_atomic_percent": {"Al": 27.95, "Na": 11.35, "O": 56.33, "Si": 4.37}, "method": "One cell of this glass, which learned potentials quenched from the melt and DFT then relaxed. One cell's values scatter about the glass's. Springs kept the hot anions from pairing. So fast a quench leaves more disorder than a real glass has, and the composition may really crystallise or unmix. VASP then calculated the cells in r²SCAN+rVV10 at one k-point, without spin. A cell counts as relaxed if no force is over 0.15 eV/Å. A learned potential proposes how the ions follow a strain or a field, and directions in which it slides are pinned. That can leave one cell's modulus a fifth too high. The moduli are Voigt's averages, an upper bound. Neighbours are counted within 1.32 times the cation's usual distance to its three nearest anions, and their means are over the cations. The mean bond length averages each kind of bond's median. The formation energy is from the elements' crystals and molecules, whose runs had their own cutoff and k-meshes, with no correction. The electrons' responses are plain r²SCAN's. The spectrum is of independent electrons on a finer mesh, with the empty bands raised by HSE06's shift. Tauc's line is fitted where α is 30,000 to 200,000 per cm, and no gap is given where it ends well below the cells' lowest transitions. The index is at 633 nm, from ε∞ in a finite field, with that spectrum's dispersion.", "check_against_measurements": {"summary": "Against measurements on dense films and bulk glasses of oxides and oxynitrides, this method's mean error, and its root-mean-square error in a change, were: density 1% low and 5% (45 cases); Young's modulus 18% low and 21% (29 cases); index 1% high and 3% (34 cases); dielectric constant κ 3% low and 37% (76 cases); Tauc gap 13% low and 23% (31 cases, and 1 with no value). Over amorphous materials of all sorts, they were 1% high and 2% for 50 bond lengths, and 1% high and 13% for 53 coordination numbers. No formation energy or thermal conductivity was compared.", "properties": {"density": {"bar": "met", "least_change_taken_as_resolved": "12%"}, "Young's modulus": {"bar": "missed, with an error in a change of 21% (23% among films), against a bar of 11% and 64% for predicting no change", "least_change_taken_as_resolved": "26%"}, "refractive index": {"bar": "missed, with an error in a change of 4.1% among films, against a bar of 3.5% and 19% for predicting no change", "least_change_taken_as_resolved": "7%"}, "dielectric constant κ": {"bar": "missed, with an error in a change of 37% (45% among films), against a bar of 15% and 90% for predicting no change", "least_change_taken_as_resolved": "45%"}, "Tauc gap": {"bar": "missed, with an error in a change of 23%, against a bar of 9% and 39% for predicting no change", "least_change_taken_as_resolved": "26%"}, "mean bond length": {"bar": "missed, with an error in a change of 2.7% among films, against a bar of 2% and 22% for predicting no change", "least_change_taken_as_resolved": "4%"}, "mean coordination number": {"bar": "missed, with an error in a change of 13% (15% among films), against a bar of 10% and 69% for predicting no change", "least_change_taken_as_resolved": "17%"}}}, "atoms_in_the_cell": {"Al": 27, "Na": 11, "O": 56, "Si": 5}, "density_g_per_cm3": 2.81, "youngs_modulus_gpa": 90.113, "mean_coordination": 4.488, "mean_bond_length_angstrom": 1.963, "formation_energy_ev_per_atom": -2.991, "bulk_modulus_gpa": 75.505, "shear_modulus_gpa": 34.63, "failures": [], "structure_from_the_learned_potential": {"cubic_cell_side_angstrom": 10.619, "positions_angstrom": {"Al": [[2.719, 3.456, 6.031], [2.748, 0.115, 2.002], [7.558, 10.16, 8.184], [2.369, 6.553, 5.965], [5.338, 0.873, 1.977], [10.549, 0.472, 1.231], [4.451, 0.069, 9.791], [8.003, 9.411, 2.67], [1.098, 3.75, 8.343], [10.03, 4.657, 2.976], [10.294, 7.149, 4.982], [9.462, 1.987, 9.584], [5.388, 9.227, 5.856], [1.279, 2.67, 3.127], [1.024, 6.817, 8.229], [3.927, 8.178, 8.29], [3.424, 3.109, 9.429], [6.902, 6.585, 5.808], [7.128, 0.772, 5.141], [7.883, 2.751, 7.34], [7.398, 6.149, 1.563], [3.924, 1.573, 4.668], [4.99, 3.962, 1.202], [10.299, 0.422, 7.489], [8.486, 9.044, 5.813], [6.951, 7.256, 9.044], [2.701, 0.053, 6.731]], "Na": [[9.203, 5.565, 7.295], [9.477, 4.794, 10.453], [5.261, 1.547, 7.518], [4.579, 5.819, 3.88], [0.89, 7.448, 2.124], [7.907, 2.589, 2.254], [4.642, 5.288, 7.621], [7.659, 10.597, 0.167], [4.197, 6.746, 0.489], [9.334, 8.178, 0.021], [6.678, 4.507, 9.325]], "O": [[9.623, 9.525, 6.947], [7.254, 2.415, 4.526], [8.073, 10.033, 4.407], [2.214, 9.221, 2.664], [3.644, 1.438, 9.181], [9.011, 3.599, 6.311], [7.818, 8.727, 9.196], [7.737, 7.726, 2.27], [3.337, 1.641, 6.401], [5.4, 0.27, 5.157], [0.786, 3.995, 1.972], [10.389, 1.334, 5.981], [2.655, 7.708, 4.733], [9.579, 1.821, 0.676], [3.217, 5.12, 5.659], [0.228, 2.223, 8.553], [0.323, 5.311, 8.724], [3.184, 9.283, 9.481], [9.066, 0.429, 8.889], [1.975, 6.095, 0.738], [4.813, 3.117, 4.799], [3.935, 0.908, 3.064], [5.547, 7.588, 5.305], [4.04, 9.442, 7.036], [7.061, 6.267, 7.547], [0.932, 3.694, 6.411], [4.172, 0.003, 0.884], [2.751, 7.003, 7.714], [1.274, 1.163, 2.225], [8.634, 4.888, 2.003], [2.861, 3.772, 7.894], [7.644, 6.275, 10.386], [0.738, 8.184, 9.281], [10.325, 3.145, 4.018], [7.57, 1.061, 6.881], [0.028, 5.991, 3.795], [8.572, 7.301, 5.438], [6.041, 0.061, 9.105], [5.181, 7.385, 9.116], [1.137, 10.376, 0.108], [4.699, 4.093, 10.061], [2.394, 2.659, 4.401], [1.397, 10.398, 7.958], [6.66, 5.095, 4.882], [6.755, 10.553, 2.185], [5.768, 5.453, 1.738], [0.613, 6.755, 6.453], [3.315, 3.974, 1.799], [2.256, 10.296, 5.098], [8.274, 3.124, 9.007], [0.236, 8.664, 4.333], [9.45, 9.845, 1.718], [1.886, 3.616, 10.218], [6.328, 3.454, 6.893], [5.804, 2.461, 1.489], [6.946, 9.249, 6.71]], "Si": [[1.549, 9.578, 9.409], [1.824, 9.01, 4.236], [6.293, 3.564, 5.227], [2.035, 4.533, 0.97], [10.32, 2.898, 5.69]]}}, "structure_relaxed_by_dft": {"cubic_cell_side_angstrom": 10.604, "positions_angstrom": {"Al": [[2.713, 3.459, 6.025], [2.744, 0.119, 1.997], [7.579, 10.133, 8.163], [2.368, 6.544, 5.954], [5.334, 0.866, 1.979], [10.542, 0.482, 1.236], [4.453, 0.06, 9.773], [8.002, 9.397, 2.67], [1.089, 3.736, 8.324], [10.001, 4.639, 2.968], [10.274, 7.122, 4.977], [9.445, 1.995, 9.586], [5.379, 9.222, 5.848], [1.303, 2.693, 3.1], [1.02, 6.799, 8.228], [3.927, 8.168, 8.271], [3.416, 3.094, 9.407], [6.893, 6.581, 5.807], [7.13, 0.772, 5.136], [7.873, 2.755, 7.329], [7.373, 6.135, 1.573], [3.929, 1.594, 4.655], [4.974, 3.954, 1.208], [10.29, 0.455, 7.506], [8.493, 9.037, 5.805], [6.947, 7.24, 9.039], [2.701, 0.073, 6.728]], "Na": [[9.186, 5.548, 7.289], [9.439, 4.791, 10.442], [5.269, 1.516, 7.501], [4.582, 5.794, 3.884], [0.92, 7.403, 2.13], [7.903, 2.562, 2.245], [4.634, 5.283, 7.624], [7.653, 10.556, 0.157], [4.195, 6.758, 0.494], [9.332, 8.167, 0.042], [6.651, 4.5, 9.293]], "O": [[9.577, 9.546, 6.98], [7.265, 2.409, 4.511], [8.071, 10.02, 4.4], [2.171, 9.225, 2.659], [3.647, 1.425, 9.15], [8.994, 3.595, 6.286], [7.827, 8.703, 9.184], [7.736, 7.712, 2.273], [3.342, 1.656, 6.383], [5.399, 0.282, 5.157], [0.772, 4.009, 1.955], [10.384, 1.327, 5.971], [2.612, 7.686, 4.7], [9.569, 1.838, 0.692], [3.228, 5.115, 5.655], [0.216, 2.204, 8.525], [0.316, 5.292, 8.72], [3.184, 9.265, 9.468], [9.044, 0.441, 8.903], [1.998, 6.081, 0.714], [4.827, 3.127, 4.75], [3.934, 0.893, 3.068], [5.52, 7.571, 5.32], [4.031, 9.443, 7.026], [7.055, 6.249, 7.543], [0.926, 3.691, 6.398], [4.166, 0.008, 0.881], [2.746, 6.996, 7.698], [1.286, 1.18, 2.213], [8.602, 4.869, 2.003], [2.851, 3.762, 7.879], [7.618, 6.252, 10.382], [0.736, 8.173, 9.271], [10.323, 3.137, 3.999], [7.565, 1.066, 6.877], [0.024, 5.975, 3.783], [8.561, 7.291, 5.444], [6.044, 0.043, 9.088], [5.177, 7.37, 9.098], [1.134, 10.378, 0.101], [4.674, 4.092, 10.054], [2.396, 2.671, 4.394], [1.398, 10.394, 7.95], [6.674, 5.098, 4.871], [6.751, 10.534, 2.181], [5.739, 5.447, 1.752], [0.608, 6.733, 6.448], [3.29, 3.925, 1.796], [2.233, 10.279, 5.111], [8.272, 3.14, 8.989], [0.196, 8.659, 4.347], [9.44, 9.838, 1.714], [1.869, 3.589, 10.192], [6.314, 3.447, 6.876], [5.794, 2.455, 1.491], [6.941, 9.241, 6.688]], "Si": [[1.549, 9.569, 9.395], [1.787, 9.009, 4.234], [6.301, 3.564, 5.206], [2.028, 4.516, 0.952], [10.305, 2.889, 5.666]]}}, "run_times": ["melt and quench on the learned potential PET-MAD-S 1.6 (with VASP's single points, to correct its pressure), 6 runs (96 to 101 atoms): 6,817 to 8,461 s each on 4 vCPUs (AMD EPYC).", "r²SCAN+rVV10 relaxation in VASP, 6 runs (96 to 101 atoms): 495 to 886 s each on 16 vCPUs (AMD EPYC).", "r²SCAN response to a field in VASP, 4 runs (96 to 101 atoms): 461 to 948 s each on 16 vCPUs (AMD EPYC, Intel Xeon).", "r²SCAN+rVV10 force constants in VASP, 4 runs (96 to 101 atoms): 785 to 1,379 s each on 16 vCPUs (AMD EPYC, Intel Xeon).", "r²SCAN+rVV10 elastic constants in VASP, 6 runs (96 to 101 atoms): 1,448 to 2,076 s each on 16 vCPUs (AMD EPYC, Intel Xeon).", "HSE06 levels in VASP, 4 runs (96 to 101 atoms): 94 to 153 s each on 16 vCPUs (AMD EPYC, Intel Xeon).", "r²SCAN optical spectrum in VASP, 4 runs (96 to 101 atoms): 319 to 646 s each on 16 vCPUs (AMD EPYC, Intel Xeon)."]}